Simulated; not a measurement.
{"formula": "Ge", "space_group": "Fd-3m", "property": "a dopant's or impurity's charge states, levels and formation energy", "of": {"defect": "In on Ge's site"}, "series": ["Guests on Ge's site in Ge (Fd-3m)", "In on Ge's site in different crystals"], "results": {"r²SCAN": {"method": {"name": "r²SCAN supercell at one k-point, searched from several starting structures in PBEsol, corrected for its size, and set against HSE06's band edges, with the energies of the states that are stable or nearly so from a larger supercell of 128 atoms at four k-points", "program": "VASP 6.6.1 for the supercells and the alignment of the band edges, and our DFT code for the host's permittivities, gap in HSE06 and competing phases, with our own scripts for the search, the relaxations and the size correction", "known_error": "As it's run here, 23 levels of single acceptors were 0.20 eV from measured ones on average, or 48% of their mean depth, and mostly too deep. It gave no value for 1 more, which may be the harder ones. For impurities of all sorts it missed our pass mark in Ge, since it lacked over a fifth of the levels and it often mistook the change from one guest to another: 29 levels were 24% of the gap off on average, and mostly too high. The tests of the method as it's run here weren't blind: the calculation, and our rules for which values count, were refined after results on those cases had been seen, though nothing was fitted to them. With earlier builds and no larger supercell, a blind test missed our pass mark on 15 acceptors, whose depths were 0.20 eV from measured ones on average (75% of the mean depth), and mostly too large. Formation energies were checked only for 8 interstitial 3d metals in Si, and were 0.43 eV (16%) from measured ones on average, and mostly too low.", "formation_energies": "They are VASP's, all lowered by 0.01 eV, which is our DFT code's difference from it on single points at a charge of −1, each with its own elements. That is because VASP's PAW files here are lighter."}, "values": {"host_band_gap_in_HSE06_eV": 0.76, "stable_charges": [0, -1], "transition_levels": [{"charges": "0/-1", "above_valence_band_eV": 0.06, "below_conduction_band_eV": 0.7, "kind": "probably a shallow acceptor"}], "formation_energy_with_fermi_level_at_valence_band_top_eV": {"0": 0.8, "-1": 0.85}, "formation_energy_with_fermi_level_in_mid_gap_eV": 0.48, "growth_for_these_energies": {"favours_the_defect": "most", "chemical_potentials_from_elements_at_0_K_eV": {"In": 0.0, "Ge": 0.0}, "in_equilibrium_with": ["elemental In"]}, "unpaired_electrons": {"0": 1, "-1": 0}}, "bader_charges": {"method": "Bader's partition of r²SCAN's density in our DFT code, on VASP's structures and spins, in units of e. They are usually much smaller than formal charges.", "by_the_cell's_charge": {"0": {"guest": 0.42, "atom_that_it_replaces": 0.0, "nearest_neighbours": [{"element": "Ge", "count": 4, "mean_charge": -0.12, "in_the_perfect_crystal": 0.0}]}, "−1": {"guest": 0.41, "atom_that_it_replaces": 0.0, "nearest_neighbours": [{"element": "Ge", "count": 4, "mean_charge": -0.14, "in_the_perfect_crystal": 0.0}]}}}, "second_code": {"method": "Our DFT code repeated the stable states in r²SCAN as single points on VASP's structures and spins, with its own PAW files and its own energies of the elements. It then searched each for a lower electronic state, with the spin free and the atoms held. The structures, the band edges, any change in a larger supercell and any hydrogen-like estimate are taken from the first calculation, so those aren't checked.", "levels_above_valence_band": {"(0/−1)": {"VASP_eV": 0.06, "dft_eV": 0.05, "difference_as_percent_of_the_gap": -0.5}}, "formation_energy_from_the_elements_in_mid_gap": {"VASP_eV": 0.48, "dft_eV": 0.47, "difference_as_percent": -1.9}, "search_by_charge": {"0": "It found no state more than 0.05 eV lower.", "−1": "It found no state more than 0.05 eV lower."}}}, "HSE06": {"method": {"name": "HSE06 supercell at one k-point, with the atoms relaxed from where r²SCAN left them after a search in PBEsol, and corrected for its size, with r²SCAN's changes of energy in a larger supercell of 128 atoms at four k-points", "program": "Our DFT code, after the semilocal runs in VASP 6.6.1, with our own scripts for the search, the relaxations and the size correction", "known_error": "As it's run here, 22 levels of single acceptors were 0.12 eV from measured ones on average, or 29% of their mean depth. It gave no value for 2 more, which may be the harder ones. For impurities of all sorts it missed our pass mark in Ge, since it lacked over a fifth of the levels and it often mistook the change from one guest to another: 30 levels were 24% of the gap off on average, and mostly too high. The tests of the method as it's run here weren't blind: the calculation, and our rules for which values count, were refined after results on those cases had been seen, though nothing was fitted to them."}, "values": {"host_band_gap_eV": 0.76, "stable_charges": [0, -1], "transition_levels": [{"charges": "0/-1", "above_valence_band_eV": 0.08, "below_conduction_band_eV": 0.68, "doubt": "Its hole may be widely spread, which in so small a cell makes it too deep"}]}}, "DD-RSH-CAM": {"method": {"name": "DD-RSH-CAM supercell at one k-point, with the atoms relaxed from where r²SCAN left them after a search in PBEsol, and corrected for its size, with r²SCAN's changes of energy in a larger supercell of 128 atoms at four k-points", "program": "Our DFT code, after the semilocal runs in VASP 6.6.1, with our own scripts for the search, the relaxations and the size correction", "known_error": "As it's run here, 20 levels of single acceptors were 0.53 eV from measured ones on average, or 122% of their mean depth, and mostly too deep. We count that as a miss. It gave no value for 4 more, which may be the harder ones. For impurities of all sorts it missed our pass mark in Ge, since it lacked over a fifth of the levels and it often mistook the change from one guest to another: 30 levels were 23% of the gap off on average, and mostly too high. The tests of the method as it's run here weren't blind: the calculation, and our rules for which values count, were refined after results on those cases had been seen, though nothing was fitted to them."}, "values": {"host_band_gap_eV": 0.71, "stable_charges": [0, -1], "transition_levels": [{"charges": "0/-1", "above_valence_band_eV": 0.12, "below_conduction_band_eV": 0.59, "doubt": "Its hole may be widely spread, which in so small a cell makes it too deep"}]}}}, "agreement": "The functionals r²SCAN, HSE06 and DD-RSH-CAM agree that this defect can turn negative (an acceptor level), and that it is stable at a charge of 0 and −1. A level counts here however deep it is, and needn't dope the crystal. The one level that can be compared is (0/−1): r²SCAN, HSE06 and DD-RSH-CAM put it 8%, 11% and 17% of the way up their gaps, and differ by 9% of the gap. These results aren't independent: the hybrids start from r²SCAN's structures and spins, or from each other's, and try no other charge, and r²SCAN takes HSE06's band edges.", "formation_energy_from_the_elements_in_mid_gap": {"about": "The guest comes from its element at 0 K, and any atom that it replaces returns to its own, so no compound limits their chemical potentials. The Fermi level is in the middle of HSE06's gap, and each method has its own lowest charge there. The elements have r²SCAN's structures and magnetic orders in each method, but for weak moments and moves worth under 0.05 eV, and any change that r²SCAN found in a larger supercell is added in each. Unless it's noted otherwise, the r²SCAN and rev-vdW-DF2 values are VASP's, shifted by our DFT code's difference from it on single points in r²SCAN. The HSE06 value comes from the same code and supercells as its levels, with no dispersion forces. The rev-vdW-DF2 value comes from single points in VASP on r²SCAN's structures and spins, at each charge within 0.5 eV of the lowest in r²SCAN. HSE06's and rev-vdW-DF2's formation energies haven't been checked against measurements.", "r²SCAN": {"program": "VASP, shifted towards our DFT code", "charge": -1, "energy_eV": 0.47}, "HSE06": {"program": "our DFT code", "charge": -1, "energy_eV": 0.64, "by_charge_with_fermi_level_at_valence_band_top_eV": {"0": 0.93, "−1": 1.01}}, "rev-vdW-DF2": {"program": "VASP, shifted towards our DFT code", "charge": -1, "energy_eV": 0.75}, "agreement": {"on_the_sign": "they agree", "spread_eV": 0.28, "spread_as_percent_of_the_mean_size": 45}}, "explaining_quantities": {"about": "These are for the first supercell, and the charges that came out stable, except those whose energy is only an estimate. Each functional relaxes from the last one's structure, and stops once it's predicted to gain under 8 meV more (16 in r²SCAN, after its first step), so distances may be a few hundredths of an Å off its own minimum, or still the last one's. One k-point can split bonds that should be equal, by as much as 6% for a soft centre in a narrow gap, and so a splitting of that size doesn't show a real distortion. A guest's move off its site may be false too. Orbitals are Kohn–Sham ones at the supercell's one k-point, which misses the band edges, and count from that functional's own valence-band top with no correction for the cell's charge, so they aren't transition levels. The nearest atoms needn't all be bonded.", "host_band_edges_on_r²SCAN's_structure_with_the_mean_potentials_aligned": {"r²SCAN": {"valence_band_top_eV": 0.0, "conduction_band_bottom_eV": 0.39}, "HSE06": {"valence_band_top_eV": -0.14, "conduction_band_bottom_eV": 0.62}}, "host_static_permittivity_in_r²SCAN_principal_values": [17.6, 17.6, 17.6], "r²SCAN": {"moments_and_shares": "within VASP's atomic spheres", "nearest_atoms_of_the_replaced_atom_Å": {"Ge": [2.45, 2.45, 2.46, 2.46]}, "by_charge": {"0": {"no_atom_moved_in_this_functional": true, "nearest_atoms_Å": {"Ge": [2.53, 2.53, 2.56, 2.56]}, "guest_off_its_site_Å": 0.0, "largest_move_of_a_host_atom_Å": 0.11, "the_cell's_moment_μB": 1, "moment_on_the_guest_μB": 0.04, "highest_filled_orbital": {"eV": -0.04, "percent_on_the_guest": 5}, "lowest_empty_orbital": {"eV": 0.08, "percent_on_the_guest": 6}}, "-1": {"no_atom_moved_in_this_functional": true, "nearest_atoms_Å": {"Ge": [2.53, 2.53, 2.54, 2.54]}, "guest_off_its_site_Å": 0.0, "largest_move_of_a_host_atom_Å": 0.08, "the_cell's_moment_μB": 0, "highest_filled_orbital": {"eV": -0.04, "percent_on_the_guest": 6}, "lowest_empty_orbital": {"eV": 1.09, "percent_on_the_guest": 0}}}}, "HSE06": {"moments_and_shares": "Hirshfeld's and Voronoi's, in our DFT code", "nearest_atoms_of_the_replaced_atom_Å": {"Ge": [2.45, 2.45, 2.46, 2.46]}, "by_charge": {"0": {"no_atom_moved_in_this_functional": true, "nearest_atoms_Å": {"Ge": [2.53, 2.53, 2.56, 2.56]}, "guest_off_its_site_Å": 0.0, "largest_move_of_a_host_atom_Å": 0.11, "the_cell's_moment_μB": 1, "moment_on_the_guest_μB": 0.07, "highest_filled_orbital": {"eV": -0.12, "percent_on_the_guest": 4}, "lowest_empty_orbital": {"eV": 0.21, "percent_on_the_guest": 6}}, "-1": {"no_atom_moved_in_this_functional": true, "nearest_atoms_Å": {"Ge": [2.53, 2.53, 2.54, 2.54]}, "guest_off_its_site_Å": 0.0, "largest_move_of_a_host_atom_Å": 0.08, "the_cell's_moment_μB": 0, "highest_filled_orbital": {"eV": -0.12, "percent_on_the_guest": 5}, "lowest_empty_orbital": {"eV": 1.47, "percent_on_the_guest": 0}}}}, "DD-RSH-CAM": {"moments_and_shares": "Hirshfeld's and Voronoi's, in our DFT code", "nearest_atoms_of_the_replaced_atom_Å": {"Ge": [2.45, 2.45, 2.46, 2.46]}, "by_charge": {"0": {"nearest_atoms_Å": {"Ge": [2.54, 2.54, 2.58, 2.58]}, "guest_off_its_site_Å": 0.01, "largest_move_of_a_host_atom_Å": 0.12, "the_cell's_moment_μB": 1, "moment_on_the_guest_μB": 0.07, "highest_filled_orbital": {"eV": -0.07, "percent_on_the_guest": 5}, "lowest_empty_orbital": {"eV": 0.26, "percent_on_the_guest": 6}}, "-1": {"no_atom_moved_in_this_functional": true, "nearest_atoms_Å": {"Ge": [2.53, 2.53, 2.54, 2.54]}, "guest_off_its_site_Å": 0.0, "largest_move_of_a_host_atom_Å": 0.08, "the_cell's_moment_μB": 0, "highest_filled_orbital": {"eV": -0.08, "percent_on_the_guest": 5}, "lowest_empty_orbital": {"eV": 1.33, "percent_on_the_guest": 0}}}}}, "structure": {"host": {"relaxed_in": "r²SCAN", "relaxed_by": "our DFT code", "origin_choice": 2, "cell": {"a": 5.676}, "sites": [["Ge", "8a", 0.125, 0.125, 0.125]], "starting_structure": "a measured one from the Crystallography Open Database"}, "defect_in_r²SCAN": {"supercell_vectors_Å": [[8.515, -8.515, 0.0], [8.515, 0.0, 8.515], [0.0, -8.515, 8.515]], "the_16_nearest_atoms_from_the_guest_by_charge_Å": {"0": [["Ge", 1.46, 1.46, -1.46], ["Ge", -1.46, -1.46, -1.46], ["Ge", 1.48, -1.47, 1.49], ["Ge", -1.48, 1.48, 1.49], ["Ge", -2.84, -2.84, -0.02], ["Ge", 2.84, 2.84, -0.02], ["Ge", 2.85, 0.02, -2.85], ["Ge", 0.01, -2.85, 2.85], ["Ge", 0.02, 2.85, -2.85], ["Ge", 2.85, -2.84, 0.0], ["Ge", -2.85, 0.01, 2.85], ["Ge", -2.85, -0.02, -2.85], ["Ge", -2.85, 2.85, 0.0], ["Ge", -0.02, -2.85, -2.85], ["Ge", 2.85, -0.01, 2.85], ["Ge", -0.01, 2.85, 2.85]], "-1": [["Ge", -1.47, 1.47, 1.45], ["Ge", 1.47, -1.47, 1.45], ["Ge", 1.46, 1.46, -1.48], ["Ge", -1.46, -1.46, -1.48], ["Ge", 2.84, 2.84, -0.02], ["Ge", -2.84, -2.84, -0.02], ["Ge", 0.02, -2.84, 2.84], ["Ge", -2.84, 0.02, 2.84], ["Ge", 2.84, -0.02, 2.85], ["Ge", -0.02, 2.84, 2.85], ["Ge", 0.02, 2.85, -2.84], ["Ge", -2.85, -0.02, -2.84], ["Ge", 2.85, 0.02, -2.84], ["Ge", -0.02, -2.85, -2.84], ["Ge", -2.85, 2.85, 0.02], ["Ge", 2.86, -2.86, 0.02]]}}}, "notes": {"on all the methods": ["Charges from +1 to −1 were calculated, in a supercell of 54 atoms whose images lie 12.0 Å apart. There, at one mean-value k-point, away from Γ, VASP relaxed 17 defect structures with PBEsol, and then, with r²SCAN, the best at each charge that the defect held. A relaxation stops, often at its first step in the second functional, once it is predicted to gain under 4 meV more in the first or 8 meV in the second (16 after its first step), and that gain is counted. One that runs out of steps may have up to 50 meV left. The size correction (after Kumagai and Oba) uses a static permittivity of 17.6. Across a direct gap of only 0.35 eV that permittivity may be too large, and so the correction too small. Of the structures in PBEsol, 8 began from random distortions, at charges of 0 and −1. Where PBEsol left other forms near the best there, the lowest few were relaxed in r²SCAN too. That stage found no clearly lower state that is counted.", "Only the nearest neighbours are listed, so longer bonds may be left out.", "Every value leaves out spin–orbit coupling, which in r²SCAN narrows the host's gap by 0.09 eV (26%).", "The host was relaxed with its symmetry kept. On a coarser k-mesh that both codes took, VASP's gap with the supercell's PAW files differs from our DFT code's in HSE06 by −0.033 eV (−4.3%), and in DD-RSH-CAM by −0.028 eV (−4.0%).", "DD-RSH-CAM's share of exact exchange comes from the electronic permittivity in r²SCAN, and wasn't made self-consistent. Fitted to the screening in the random-phase approximation on r²SCAN's bands, its inverse range is 1.20 Å⁻¹.", "On r²SCAN's lattice Ge's conduction-band bottom lies at Γ in r²SCAN, and in HSE06 the valleys at Γ and L are level to within 0.01 eV. A shallow donor's estimate takes the mass at Γ, which is much lighter, so it is too shallow.", "The search can still miss a lower structure. In 91 settled defects of a random sample, twelve further random starting structures at each charge that they held lowered the least energy at some Fermi level by over 0.1 eV in 11, in r²SCAN's first supercell. The median of those falls was 0.4 eV (17% of the gap), and the largest 1.9 eV. Counting unstable charges too, 27 of 424 states fell by over 0.1 eV. This record's values include no such further random structures.", "To scale any error here, 0.1 eV is 13% of this crystal's gap in HSE06. The tests and other runs of ours that the methods' notes cite mostly used earlier builds of the programs."], "on r²SCAN": ["Aligned by the mean electrostatic potential, HSE06's valence-band top lies 0.14 eV below r²SCAN's, and its conduction-band bottom 0.23 eV above r²SCAN's, whose gap is 0.39 eV with the supercell's settings. Unless it is said below, a deep level stays put while those edges move, so its depth changes by that edge's shift.", "With r²SCAN, VASP also relaxed the states that are stable or nearly so in a larger supercell, of 128 atoms whose images lie 16.1 Å apart, and corrected them likewise. That changed their energies by −0.04 eV at 0 and −0.07 eV at −1. In that cell they and the perfect crystal were last relaxed with four k-points in place of one, which by itself changed their energies by up to 0.01 eV, except that a state with a trapped or a widely spread carrier kept one, and takes that change from a state without it. The results include those changes, while the structures are the first cell's. Any other charge takes the change of the nearest one that was repeated. Counting from the valence-band top, the first cell alone gave (0/−1) at 0.09 eV.", "At a charge of 0 the hole has a wide orbital made of the band's own states, so that hole's energy is counted from the valence-band top, and moves with it from r²SCAN to HSE06.", "At a charge of −1, it has 4 Ge at 2.54 Å, where Ge had 4 Ge at 2.46 Å. At a charge of 0, with one unpaired electron and 35% of the atoms' spin on five Ge and one In, it has 4 Ge at 2.53 to 2.56 Å, where Ge had 4 Ge at 2.46 Å.", "The level (0/−1) is probably shallow, since nearly all of its depth is the correction for the cell's size.", "The chemical potentials rest on energies at 0 K in r²SCAN, by our DFT code, of the elements, the host and any competing phases, each relaxed within its symmetry and searched for lower magnetic states in small cells. Those phases were picked from lists of known and predicted crystals by earlier calculations and learned potentials' estimates, so one may have been missed. Unmeasured cells that seem to be only the host with a little of the guest weren't counted."], "on HSE06": ["Our DFT code then relaxed the perfect cell and two of the defect's structures in HSE06, on the same lattice. The perfect cell's atoms hardly moved. The valence-band top is the perfect cell's highest level, moved by HSE06's step from its k-point to the true top, and the gap of 0.8 eV is HSE06's by our DFT code.", "A carrier is widely spread in the hybrid. In so small a cell such a hole's exchange with itself and the size correction tend to make its level too deep, and it may really be shallow.", "At each structure's end our DFT code searched for a lower electronic state, with the net spin free. The atoms were held in that search, so it can miss a state that is lower only once they have moved. For the states that count it found none more than 0.03 eV lower.", "With r²SCAN, VASP also relaxed the states that are stable or nearly so in a larger supercell, of 128 atoms whose images lie 16.1 Å apart, and corrected them likewise. That changed their energies by −0.04 eV at 0 and −0.07 eV at −1. In that cell they and the perfect crystal were last relaxed with four k-points in place of one, which by itself changed their energies by up to 0.01 eV, except that a state with a trapped or a widely spread carrier kept one, and takes that change from a state without it. HSE06 wasn't run in that cell, and its energies at those charges are given the same changes. Any other charge takes the change of the nearest one that was repeated.", "As the Fermi level rises through the gap, the defect's charge goes from 0 to −1. (0/−1) lies 0.08 eV above the valence-band top and 0.68 eV below the conduction-band bottom. No positive state was found to be stable in the gap.", "Counting from the valence-band top, the study from r²SCAN's energies, in the same gap, has (0/−1) at 0.06 eV.", "At a charge of −1, it has 4 Ge at 2.54 Å, where Ge had 4 Ge at 2.46 Å. At a charge of 0, with one unpaired electron and 38% of the atoms' spin on five Ge and one In, it has 4 Ge at 2.53 to 2.56 Å, where Ge had 4 Ge at 2.46 Å.", "The defect's own relaxation in HSE06 gained 0.00 eV at 0 and 0.00 eV at −1. At a charge of 0 a carrier has a wide orbital, which in so small a cell gains up to 0.11 eV too much by exchange with itself, so it may be bound that much less."], "on DD-RSH-CAM": ["Our DFT code then relaxed the perfect cell and two of the defect's structures in DD-RSH-CAM, on the same lattice. The perfect cell's atoms hardly moved. The valence-band top is the perfect cell's highest level, moved by DD-RSH-CAM's step from its k-point to the true top, and the gap of 0.7 eV is DD-RSH-CAM's by our DFT code. DD-RSH-CAM's share of exact exchange falls from 100% at short range to 6% at long range, which is the inverse of the crystal's electronic permittivity, and is half way between at 0.4 Å.", "A carrier is widely spread in the hybrid. In so small a cell such a hole's exchange with itself and the size correction tend to make its level too deep, and it may really be shallow.", "At each structure's end our DFT code searched for a lower electronic state, with the net spin free. The atoms were held in that search, so it can miss a state that is lower only once they have moved. For the states that count it found none more than 0.03 eV lower.", "With r²SCAN, VASP also relaxed the states that are stable or nearly so in a larger supercell, of 128 atoms whose images lie 16.1 Å apart, and corrected them likewise. That changed their energies by −0.04 eV at 0 and −0.07 eV at −1. In that cell they and the perfect crystal were last relaxed with four k-points in place of one, which by itself changed their energies by up to 0.01 eV, except that a state with a trapped or a widely spread carrier kept one, and takes that change from a state without it. DD-RSH-CAM wasn't run in that cell, and its energies at those charges are given the same changes. Any other charge takes the change of the nearest one that was repeated.", "As the Fermi level rises through the gap, the defect's charge goes from 0 to −1. (0/−1) lies 0.12 eV above the valence-band top and 0.59 eV below the conduction-band bottom. No positive state was found to be stable in the gap.", "Counting from the valence-band top, the study from r²SCAN's energies, in HSE06's gap of 0.8 eV, has (0/−1) at 0.06 eV. That puts (0/−1) 0.70 eV below HSE06's conduction-band bottom.", "At a charge of −1, it has 4 Ge at 2.54 Å, where Ge had 4 Ge at 2.46 Å. At a charge of 0, with one unpaired electron and 39% of the atoms' spin on five Ge and one In, it has 4 Ge at 2.54 to 2.58 Å, where Ge had 4 Ge at 2.46 Å.", "The defect's own relaxation in DD-RSH-CAM gained 0.00 eV at 0 and 0.00 eV at −1. At a charge of 0 a carrier has a wide orbital, which in so small a cell gains up to 0.10 eV too much by exchange with itself, so it may be bound that much less."]}, "run_times": ["HSE06 single point, with a search for lower states, in our DFT code (54 atoms): 136 s on 8 vCPUs (AMD EPYC).", "HSE06 relaxation, with a search for lower states, in our DFT code, 3 runs (54 atoms): 59 to 511 s each on 8 vCPUs (AMD EPYC, Intel Xeon).", "HSE06 band edges of the host in our DFT code (2 atoms): 6 s on 16 vCPUs (AMD EPYC).", "DD-RSH-CAM single point, with a search for lower states, in our DFT code (54 atoms): 165 s on 8 vCPUs (AMD EPYC).", "DD-RSH-CAM relaxation, with a search for lower states, in our DFT code, 3 runs (54 atoms): 87 to 675 s each on 8 vCPUs (AMD EPYC, Intel Xeon).", "DD-RSH-CAM band edges of the host in our DFT code (2 atoms): 5 s on 16 vCPUs (AMD EPYC).", "HSE06 single point of a reference in our DFT code, 2 runs (1 to 2 atoms): 15 to 16 s each on 8 vCPUs (AMD EPYC).", "r²SCAN single point, with a search for lower states, in our DFT code, 3 runs (54 atoms): 27 to 112 s each on 8 vCPUs (AMD EPYC).", "r²SCAN single point of a reference in our DFT code, 2 runs (1 to 2 atoms): 4 s each on 8 vCPUs (AMD EPYC)."]}